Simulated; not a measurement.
{"material": "Ag(111) on W₂C(111) (ζ-Fe₂N structure)", "family": "metal films on conducting carbides and nitrides", "design": {"metal": "Ag(111)", "substrate": "W2C(111)"}, "interface": "Ag(111) on W₂C(111) (ζ-Fe₂N structure)", "metal_structure": "fcc", "model": "A clean film on a clean face, at 0 K. It is strained to a common cell with at least six of its atoms to a layer, and never to a smaller one or a multiple of that, even where the two lattices match, so it usually meets the face at many different sites. The work of adhesion is the work to part them, or twice the metal's surface energy if that is less. The contact angle follows from it by the Young–Dupré equation.", "method": "r²SCAN+rVV10 with PAW at 450 eV, in the DFT code. The learned potential PET-MAD searched for the face's reconstruction and the film's placing, and DFT relaxed the lowest that it found, with the ceramic's lower half held and the film's outer layers rigid. There is no dipole correction. Each material's crystal and surface energy, and an insulator's band edges, were calculated once beforehand, and aren't among this design's timed runs.", "check_against_measurements": {"summary": "The work of adhesion was compared with published wetting, mostly read at second hand (Samsonov 1980, Xiao 1996, Nicholas 1998, Frage 2002, and others). Nearly all is of liquid drops, whose works were divided by 0.78, the median ratio of the liquids' measured tensions to the calculated surface energies. Only six pairs on these crystals were scored, too few for a verdict. Changes between Ag, Cu, Co and Ni on TiN were 0.89 J/m² off, against 1.68 for predicting none. The one change of substrate was 2.7 J/m² off, against a single doubtful angle for Co on ZrN, so the least change is supported only for a change of metal. On TiN and TiC, Ag, Cu, Co and Sn came out 0.5 to 1.2 J/m² too high. Pairs that reacted in the laboratory or were disputed were left out, though some are allowed here, such as Co on TiC. The angle was not scored, and the height is unchecked. Those six are all on the rock salt structure. Two that were found later, Cu on Mo₂C and Ag on Ti₂SnC, were missed by 0.1 and 0.2 J/m². The second was calculated to wet fully, so its value is just twice silver's surface energy. The other structures are unchecked, as are films of Sb, Bi and compounds.", "properties": {"work of adhesion": {"bar": "missed, with an error in a change of 1.30 J/m² where at most 0.45 was allowed, on 4 independent changes where 8 were needed", "least_change_taken_as_resolved": "1.5 J/m²"}}}, "work_of_adhesion_J_per_m2": 2.44, "work_to_part_J_per_m2": 2.44, "work_to_part_before_sides_relax_J_per_m2": 2.89, "work_to_part_by_PET_MAD_J_per_m2": 1.82, "contact_angle_degrees": 15, "metal_surface_energy_J_per_m2": 1.24, "ceramic_surface_energy_mean_of_both_faces_J_per_m2": 3.06, "first_layer_above_highest_ceramic_atom_angstrom": 1.74, "first_layer_to_nearest_ceramic_atom": {"Ag–W": {"least_angstrom": 2.63, "mean_angstrom": 2.91}, "Ag–C": {"least_angstrom": 2.27, "mean_angstrom": 3.05}}, "in_the_top_angstrom_of_a_cell_of_the_bare_face": "3 W and 3 C", "area_angstrom2": 98.1, "film_principal_strains": [0.0638, -0.0133], "angle_as_laid_between_film_shortest_in_plane_bond_and_face_shortest_repeat_degrees": 10.2, "k_mesh": [4, 2, 1], "crystals": ["W₂C is indexed in Pbcn, with a = 4.710 Å, b = 6.064 Å, c = 5.195 Å, as DFT relaxed it. It started from the Materials Project's entry mp-2034, which PET-MAD relaxed first."], "structure_relaxed_by_PET_MAD": {"cell_angstrom": [[-3.164, 6.997, 0.0], [-10.861, -6.997, 0.0], [0.0, 0.0, 28.097]], "elements": ["W", "W", "W", "W", "C", "C", "C", "C", "W", "W", "W", "W", "C", "C", "C", "C", "W", "W", "W", "W", "W", "W", "W", "W", "W", "W", "W", "W", "C", "C", "C", "C", "W", "W", "W", "W", "C", "C", "C", "C", "W", "W", "W", "W", "W", "W", "W", "W", "W", "W", "W", "W", "C", "C", "C", "C", "W", "W", "W", "W", "C", "C", "C", "C", "W", "W", "W", "W", "W", "W", "W", "W", "Ag", "Ag", "Ag", "Ag", "Ag", "Ag", "Ag", "Ag", "Ag", "Ag", "Ag", "Ag", "Ag", "Ag", "Ag", "Ag", "Ag", "Ag", "Ag", "Ag", "Ag", "Ag", "Ag", "Ag", "Ag", "Ag", "Ag", "Ag", "Ag", "Ag", "Ag", "Ag", "Ag", "Ag", "Ag", "Ag", "Ag", "Ag", "Ag", "Ag", "Ag", "Ag", "Ag", "Ag", "Ag", "Ag", "Ag", "Ag", "Ag", "Ag", "Ag", "Ag"], "positions_angstrom": [[-3.513, -0.291, 5.623], [-10.526, -0.291, 5.623], [-4.371, 4.711, 5.773], [-8.219, -2.286, 5.773], [-4.809, 1.266, 5.622], [-11.822, 1.266, 5.622], [-6.449, 4.571, 5.5], [-10.298, -2.426, 5.5], [-5.278, -2.539, 6.158], [-12.291, -2.539, 6.158], [-6.193, 2.601, 6.373], [-10.042, -4.396, 6.373], [-2.898, 6.001, 6.308], [-6.747, -0.995, 6.308], [-1.279, 2.38, 6.342], [-8.292, 2.38, 6.342], [-3.351, 2.369, 6.717], [-7.2, -4.628, 6.717], [-1.218, 0.372, 6.924], [-8.231, 0.372, 6.924], [-5.336, 0.063, 7.44], [-12.348, 0.063, 7.44], [-3.042, -1.857, 7.73], [-10.055, -1.857, 7.73], [-3.382, 4.931, 8.267], [-7.23, -2.066, 8.267], [-8.165, 3.022, 8.517], [-12.014, -3.974, 8.517], [-3.234, 2.855, 8.732], [-7.083, -4.141, 8.732], [-1.654, -0.592, 8.719], [-8.666, -0.592, 8.719], [-5.315, 2.727, 8.983], [-9.164, -4.27, 8.983], [-3.067, 0.824, 9.302], [-10.08, 0.824, 9.302], [-6.735, 4.201, 9.532], [-10.584, -2.795, 9.532], [-5.153, 0.703, 9.532], [-12.166, 0.703, 9.532], [-7.24, 0.555, 9.756], [-11.09, -6.445, 9.769], [-5.04, -1.358, 10.042], [-12.051, -1.362, 10.047], [-5.256, 5.312, 10.517], [-9.106, -1.682, 10.506], [-3.068, 3.522, 10.736], [-6.909, -3.474, 10.73], [-7.252, 3.172, 11.234], [-11.105, -3.84, 11.236], [-4.974, 1.265, 11.599], [-11.977, 1.263, 11.576], [-7.082, 1.061, 11.76], [-10.926, -5.932, 11.784], [-7.053, 3.882, 13.406], [-10.871, -3.168, 13.393], [-2.183, 0.923, 12.013], [-9.209, 0.926, 11.998], [-3.047, 5.973, 12.266], [-6.913, -1.031, 12.245], [-3.546, 2.398, 12.578], [-7.405, -4.614, 12.58], [-1.966, -1.048, 12.65], [-8.999, -1.044, 12.633], [-4.065, -1.24, 12.567], [-11.078, -1.256, 12.577], [-4.996, 3.876, 12.941], [-8.846, -3.132, 12.906], [-2.079, 3.63, 13.311], [-5.978, -3.344, 13.317], [-7.042, 1.875, 13.606], [-10.73, -5.183, 13.653], [-11.681, 2.214, 15.446], [-12.898, 7.036, 15.268], [-10.851, 4.879, 15.419], [-15.711, 1.975, 15.678], [-12.708, -0.436, 15.026], [-13.933, 4.349, 15.618], [-16.042, -0.721, 15.235], [-17.36, 4.225, 15.634], [-18.881, -1.476, 15.513], [-16.824, -3.634, 15.763], [-18.303, 1.21, 14.718], [-19.692, -4.346, 15.863], [-20.87, 0.48, 15.844], [-12.346, 3.946, 17.876], [-10.384, 1.803, 17.968], [-11.564, 6.626, 17.909], [-15.391, 3.53, 17.946], [-13.423, 1.326, 17.502], [-14.508, 6.202, 17.694], [-16.32, 0.705, 17.955], [-14.277, -1.31, 17.916], [-19.159, 0.185, 17.93], [-17.206, -1.938, 17.888], [-18.279, 2.876, 17.928], [-20.253, -2.442, 17.904], [-18.105, -4.688, 18.044], [-12.797, 5.65, 20.244], [-10.744, 3.497, 20.244], [-8.692, 1.344, 20.244], [-15.79, 5.112, 20.244], [-13.738, 2.959, 20.244], [-11.685, 0.806, 20.244], [-16.731, 2.42, 20.244], [-14.678, 0.268, 20.244], [-19.724, 1.882, 20.244], [-17.672, -0.271, 20.244], [-15.619, -2.423, 20.244], [-20.665, -0.809, 20.244], [-18.613, -2.962, 20.244], [-12.056, 2.42, 22.597], [-13.167, 7.264, 22.597], [-11.115, 5.112, 22.597], [-15.049, 1.882, 22.597], [-12.997, -0.27, 22.597], [-14.108, 4.573, 22.597], [-15.99, -0.809, 22.597], [-17.101, 4.035, 22.597], [-18.983, -1.347, 22.597], [-16.931, -3.5, 22.597], [-18.042, 1.344, 22.597], [-19.924, -4.038, 22.597], [-21.035, 0.806, 22.597]]}, "structure_relaxed_by_DFT": {"cell_angstrom": [[-3.164, 6.997, 0.0], [-10.861, -6.997, 0.0], [0.0, 0.0, 28.097]], "elements": ["W", "W", "W", "W", "C", "C", "C", "C", "W", "W", "W", "W", "C", "C", "C", "C", "W", "W", "W", "W", "W", "W", "W", "W", "W", "W", "W", "W", "C", "C", "C", "C", "W", "W", "W", "W", "C", "C", "C", "C", "W", "W", "W", "W", "W", "W", "W", "W", "W", "W", "W", "W", "C", "C", "C", "C", "W", "W", "W", "W", "C", "C", "C", "C", "W", "W", "W", "W", "W", "W", "W", "W", "Ag", "Ag", "Ag", "Ag", "Ag", "Ag", "Ag", "Ag", "Ag", "Ag", "Ag", "Ag", "Ag", "Ag", "Ag", "Ag", "Ag", "Ag", "Ag", "Ag", "Ag", "Ag", "Ag", "Ag", "Ag", "Ag", "Ag", "Ag", "Ag", "Ag", "Ag", "Ag", "Ag", "Ag", "Ag", "Ag", "Ag", "Ag", "Ag", "Ag", "Ag", "Ag", "Ag", "Ag", "Ag", "Ag", "Ag", "Ag", "Ag", "Ag", "Ag", "Ag"], "positions_angstrom": [[-3.513, -0.291, 5.623], [-10.526, -0.291, 5.623], [-4.371, 4.711, 5.773], [-8.219, -2.286, 5.773], [-4.809, 1.266, 5.622], [-11.822, 1.266, 5.622], [-6.449, 4.571, 5.5], [-10.298, -2.426, 5.5], [-5.278, -2.539, 6.158], [-12.291, -2.539, 6.158], [-6.193, 2.601, 6.373], [-10.042, -4.396, 6.373], [-2.898, 6.001, 6.308], [-6.747, -0.995, 6.308], [-1.279, 2.38, 6.342], [-8.292, 2.38, 6.342], [-3.351, 2.369, 6.717], [-7.2, -4.628, 6.717], [-1.218, 0.372, 6.924], [-8.231, 0.372, 6.924], [-5.336, 0.063, 7.44], [-12.348, 0.063, 7.44], [-3.042, -1.857, 7.73], [-10.055, -1.857, 7.73], [-3.382, 4.931, 8.267], [-7.23, -2.066, 8.267], [-8.165, 3.022, 8.517], [-12.014, -3.974, 8.517], [-3.234, 2.855, 8.732], [-7.083, -4.141, 8.732], [-1.654, -0.592, 8.719], [-8.666, -0.592, 8.719], [-5.315, 2.727, 8.983], [-9.164, -4.27, 8.983], [-3.067, 0.824, 9.302], [-10.08, 0.824, 9.302], [-6.735, 4.201, 9.532], [-10.584, -2.795, 9.532], [-5.153, 0.703, 9.532], [-12.166, 0.703, 9.532], [-7.247, 0.571, 9.745], [-11.096, -6.43, 9.764], [-5.036, -1.355, 10.058], [-12.043, -1.36, 10.058], [-5.243, 5.305, 10.499], [-9.096, -1.689, 10.49], [-3.054, 3.557, 10.731], [-6.901, -3.442, 10.728], [-7.257, 3.194, 11.238], [-11.097, -3.825, 11.241], [-5.008, 1.286, 11.579], [-12.0, 1.285, 11.561], [-7.098, 1.086, 11.747], [-10.931, -5.904, 11.773], [-7.082, 3.907, 13.422], [-10.9, -3.166, 13.392], [-2.193, 0.973, 12.012], [-9.219, 0.973, 11.982], [-3.07, 5.996, 12.255], [-6.945, -1.003, 12.247], [-3.577, 2.434, 12.589], [-7.428, -4.585, 12.603], [-2.002, -1.02, 12.6], [-9.036, -1.013, 12.581], [-4.11, -1.214, 12.588], [-11.117, -1.231, 12.611], [-5.024, 3.907, 12.953], [-8.874, -3.113, 12.899], [-2.111, 3.66, 13.309], [-6.0, -3.313, 13.317], [-7.025, 1.905, 13.588], [-10.75, -5.172, 13.644], [-11.686, 2.194, 15.386], [-12.863, 7.032, 15.08], [-10.866, 4.854, 15.379], [-15.77, 2.023, 15.64], [-12.724, -0.409, 14.954], [-13.92, 4.401, 15.58], [-16.03, -0.669, 15.119], [-17.394, 4.295, 15.583], [-18.839, -1.51, 15.484], [-16.759, -3.688, 15.721], [-18.303, 1.128, 14.551], [-19.677, -4.388, 15.8], [-20.839, 0.424, 15.756], [-12.341, 3.937, 17.798], [-10.379, 1.811, 17.883], [-11.591, 6.623, 17.786], [-15.381, 3.55, 17.856], [-13.433, 1.342, 17.455], [-14.503, 6.23, 17.624], [-16.299, 0.686, 17.87], [-14.255, -1.299, 17.854], [-19.137, 0.185, 17.841], [-17.183, -1.95, 17.796], [-18.242, 2.87, 17.856], [-20.234, -2.449, 17.811], [-18.084, -4.715, 17.94], [-12.791, 5.649, 20.108], [-10.738, 3.496, 20.108], [-8.686, 1.343, 20.108], [-15.784, 5.11, 20.108], [-13.732, 2.958, 20.108], [-11.679, 0.805, 20.108], [-16.725, 2.42, 20.108], [-14.673, 0.267, 20.108], [-19.718, 1.881, 20.108], [-17.666, -0.272, 20.108], [-15.613, -2.424, 20.108], [-20.659, -0.81, 20.108], [-18.607, -2.963, 20.108], [-12.05, 2.42, 22.46], [-13.161, 7.263, 22.46], [-11.109, 5.11, 22.46], [-15.043, 1.881, 22.46], [-12.991, -0.272, 22.46], [-14.102, 4.572, 22.46], [-15.984, -0.81, 22.46], [-17.095, 4.034, 22.46], [-18.977, -1.348, 22.46], [-16.925, -3.501, 22.46], [-18.036, 1.343, 22.46], [-19.918, -4.039, 22.46], [-21.03, 0.805, 22.46]]}, "run_times": ["search of a film's placings with PET-MAD (124 atoms): 116 s on 16 vCPUs (AMD EPYC).", "r²SCAN+rVV10 relaxation of a slab, 5 runs (52 to 124 atoms): 58 to 631 s each on 16 vCPUs (AMD EPYC, Intel Xeon)."]}